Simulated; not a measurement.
{"formula": "C6H6O4", "space_group": "P2_1/m", "property": "electric field gradients and quadrupole couplings", "method": {"name": "r²SCAN+rVV10", "program": "dft", "known_error": "In our tests on 74 crystals, 83 quadrupole couplings of various elements lay typically 10% from the measured ones, and within 25% four times in five, though small ones can be far off."}, "notes": ["The gradients are for atoms at rest. Vzz is the tensor's principal value of largest size. A coupling is the size of eQVzz/h, for the isotope's tabulated quadrupole moment Q (Stone, IAEA, INDC(NDS)-0833, 2021). A site's number counts its element's sites in the structure's order.", "Our tests had no ²H. Where water or a CH₃, NH₃ or NH₄ group turns, a measured coupling is an average, and can be far smaller.", "The remaining notes are on the crystal's structure and ground state.", "In a crystal of molecules, the gap in r²SCAN+rVV10 was typically 35 to 45% narrower than by G₀W₀ in our tests."], "caution": "The crystal's structure or ground state is in some doubt; see the notes after the results.", "structure": {"cell": {"a": 6.325, "b": 5.975, "c": 7.51, "beta": 91.71}, "sites": [["C", "2e", 0.0693, 0.25, 0.1973], ["C", "2e", 0.6951, 0.25, 0.4649], ["C", "2e", 0.7681, 0.25, 0.0089], ["C", "2e", 0.8349, 0.25, 0.1996], ["C", "4f", 0.2647, 0.5696, 0.6762], ["H", "2e", 0.5394, 0.25, 0.5221], ["H", "2e", 0.815, 0.25, 0.572], ["H", "4f", 0.1591, 0.0673, 0.6392], ["H", "4f", 0.409, 0.5056, 0.7406], ["O", "2e", 0.1347, 0.25, 0.023], ["O", "2e", 0.2018, 0.25, 0.3144], ["O", "2e", 0.5982, 0.25, 0.9356], ["O", "2e", 0.9456, 0.25, 0.9046]], "relaxed_in": "r²SCAN+rVV10", "starting_structure": "a measured one from the Crystallography Open Database"}, "values": {"sites": {"C1": {"Vzz_1e21_V_per_m2": -4.06, "asymmetry": 0.61}, "C2": {"Vzz_1e21_V_per_m2": -1.02, "asymmetry": 0.66}, "C3": {"Vzz_1e21_V_per_m2": -4.12, "asymmetry": 0.56}, "C4": {"Vzz_1e21_V_per_m2": -0.65, "asymmetry": 0.79}, "C5": {"Vzz_1e21_V_per_m2": 2.53, "asymmetry": 0.4}, "H1": {"Vzz_1e21_V_per_m2": 2.85, "asymmetry": 0.02, "isotope": "2H", "quadrupole_coupling_size_MHz": 0.197, "highest_NQR_line_MHz": 0.149}, "H2": {"Vzz_1e21_V_per_m2": 2.83, "asymmetry": 0.0, "isotope": "2H", "quadrupole_coupling_size_MHz": 0.196, "highest_NQR_line_MHz": 0.147}, "H3": {"Vzz_1e21_V_per_m2": 2.83, "asymmetry": 0.03, "isotope": "2H", "quadrupole_coupling_size_MHz": 0.195, "highest_NQR_line_MHz": 0.148}, "H4": {"Vzz_1e21_V_per_m2": 2.7, "asymmetry": 0.04, "isotope": "2H", "quadrupole_coupling_size_MHz": 0.187, "highest_NQR_line_MHz": 0.142}, "O1": {"Vzz_1e21_V_per_m2": 26.3, "asymmetry": 0.6, "Vzz_axis": "towards a neighbouring O", "isotope": "17O", "quadrupole_coupling_size_MHz": 16.3, "highest_NQR_line_MHz": 4.6}, "O2": {"Vzz_1e21_V_per_m2": -13.2, "asymmetry": 0.01, "Vzz_axis": "at 87° to its shortest bond (to C)", "isotope": "17O", "quadrupole_coupling_size_MHz": 8.16, "highest_NQR_line_MHz": 2.45}, "O3": {"Vzz_1e21_V_per_m2": -13.1, "asymmetry": 0.04, "Vzz_axis": "at 87° to its shortest bond (to C)", "isotope": "17O", "quadrupole_coupling_size_MHz": 8.13, "highest_NQR_line_MHz": 2.44}, "O4": {"Vzz_1e21_V_per_m2": 26.1, "asymmetry": 0.61, "Vzz_axis": "towards a neighbouring O", "isotope": "17O", "quadrupole_coupling_size_MHz": 16.2, "highest_NQR_line_MHz": 4.56}}}, "ground_state": {"method": "r²SCAN+rVV10", "program": "dft", "energy_above_hull_meV_per_atom": 415, "magnetic_order": "none"}, "notes_on_the_results": {"notes": ["By Löwdin's projections, O1's p orbital along the axis of Vzz holds 1.02 electrons, and the two across it 1.69 each on average; O2's p orbital along the axis of Vzz holds 1.77 electrons, and the two across it 1.47 each on average; O4's p orbital along the axis of Vzz holds 1.02 electrons, and the two across it 1.70 each on average. These counts move charge from anions to cations, so they compare only between sites with like neighbours, and to about 0.03 electron. In our tests such counts followed large changes of a gradient, but not always those of about 10%.", "The remaining notes are on the crystal's structure and ground state.", "Its volume ends 6% smaller than in the measured structure from which it began. The calculation leaves out thermal and zero-point expansion.", "Another structure of this formula, a measured one (COD 1515926) in space group P2_1, made of separate C₆H₆O₄ molecules whose atoms are bonded differently, lies 147 meV per atom below the crystal."]}, "run_times": {"this_property": ["r²SCAN+rVV10 single point with electric field gradients (32 atoms, 150 k-points): 9 s on 16 vCPUs (AMD EPYC).", "r²SCAN+rVV10 single point (32 atoms, 150 k-points): 14 s on 16 vCPUs (AMD EPYC).", "Together these used 6.1 vCPU-minutes."]}}